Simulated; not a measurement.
{"formula": "LaTe", "space_group": "P6_3/mmc", "property": "band gap", "method": {"name": "HSE06, without phonons or spin–orbit coupling", "program": "dft", "known_error": "In our tests HSE06 left no gap in two magnets that are measured to have one of about 1 eV or more."}, "notes": ["The calculation keeps the crystal's symmetry, so it could miss a gap that needs orbitals or charges to order, or atoms to pair."], "caution": "The crystal's structure or ground state is in some doubt; see the notes after the results.", "structure": {"cell": {"a": 4.398, "c": 8.098}, "sites": [["La", "2c", "1/3", "2/3", 0.25], ["Te", "2a", 0, 0, 0]], "relaxed_in": "r²SCAN+rVV10", "starting_structure": "a calculated one from the Alexandria database"}, "values": {"band_gap_eV": 0.0, "sizes_of_the_largest_moments_within_atomic_spheres_μB": {"La": 0.2}}, "measured": ["Measured on LaTe (NaCl type, Fm-3m): band gap 0 eV (a metal, no gap)."], "ground_state": {"method": "r²SCAN+rVV10", "program": "dft", "energy_above_hull_meV_per_atom": 44, "band_gap_eV": 0.0, "band_gap_with_spin_orbit_eV": 0.0, "magnetic_order": "antiferromagnetic"}, "notes_on_the_results": {"notes": ["The remaining notes are on the crystal's structure and ground state.", "The crystal lies 44 meV per atom above another structure of this formula, a measured one (COD 4344351) in space group Fm-3m.", "Only some starts reach its moments, and DFT often gives such a metal moments that the real one lacks, so this one's may not be real."]}, "run_times": {"this_property": ["HSE06 single point with band energies (4 atoms, 144 k-points, bands at 3 k-points, spin-polarised): 56 s on 16 vCPUs (Intel Xeon)."]}}